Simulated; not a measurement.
{"formula": "LuCuW2O8", "space_group": "P2/c", "property": "effective masses", "method": {"name": "r²SCAN without spin–orbit coupling or phonons, as the bare bands' conductivity masses, averaged over each edge's carriers at 300 K", "program": "The DFT code and BoltzTraP2 26.3.1"}, "notes": ["A carrier's mass is the harmonic mean over directions.", "The distance to the next band is the least at one k-point, among the states within 0.1 eV of the edge.", "Spin–orbit coupling on its heavy atoms can change the masses markedly.", "r²SCAN puts lutetium's filled 4f level too high, so it may form the valence top here or mix into it, where a real crystal's doesn't.", "Coordinates of k are in the reciprocal axes of the conventional cell.", "The remaining notes are on the crystal's structure and ground state.", "r²SCAN binds monovalent Cu in oxides too weakly against divalent Cu and the metal, by about 0.1 eV for each Cu atom in our test against measurement. So it makes Cu₂O unstable against CuO and Cu, though the real one is stable.", "r²SCAN puts Cu's and Ag's filled d levels too high, so such a compound's gap is typically 0.8 to 1.5 eV too narrow, and can close."], "caution": "Some of these results are doubtful; see the notes after them.", "structure": {"cell": {"a": 4.976, "b": 5.868, "c": 10.822, "beta": 114.97}, "sites": [["Lu", "2e", 0, 0.1796, 0.25], ["Cu", "2f", 0.5, 0.7891, 0.25], ["W", "4g", 0.2358, 0.3228, 0.986], ["O", "4g", 0.1569, 0.4081, 0.6125], ["O", "4g", 0.2179, 0.135, 0.1132], ["O", "4g", 0.2714, 0.1303, 0.8645], ["O", "4g", 0.3413, 0.3891, 0.4031]], "relaxed_in": "r²SCAN", "starting_structure": "a measured one from the Crystallography Open Database"}, "values": {"electron_mass_mₑ": 3.2, "electron_masses_by_direction_mₑ": {"along b": 2.5, "along [10−1]": 2.6, "at 21° from the normal to the bc plane": 7.3}, "electron_density_of_states_mass_mₑ": 4.9, "effective_density_of_conduction_states_at_300_K_per_cm3": 2.8e+20, "conduction_bottom_at": "near k = (0.08, 0.5, 0.08)", "distance_to_the_next_conduction_band_eV": 0.0, "hole_mass_mₑ": 3.1, "hole_masses_by_direction_mₑ": {"at 12° from the normal to the ab plane": 1.7, "at 12° from a": 4.3, "along b": 7.5}, "hole_density_of_states_mass_mₑ": 3.2, "effective_density_of_valence_states_at_300_K_per_cm3": 1.4e+20, "valence_top_at": "zone-boundary point k = (0.5, 0.5, 0)", "distance_to_the_next_valence_band_eV": 0.18}, "ground_state": {"method": "r²SCAN", "program": "dft", "energy_above_hull_meV_per_atom": 5, "magnetic_order": "none"}, "notes_on_the_results": {"notes": ["HSE06 puts the conduction bottom at zone-boundary point k = (0, 0.5, 0), so the electrons' masses may differ from these.", "The gap of these bands, 1.11 eV, is well under HSE06's with spin–orbit coupling, 2.05, so their edges may be other states than the real ones, or have other shapes."], "on_the_method": {"known_error": "We have no test on bands as narrow as its electrons' and holes', whose masses depend strongly on the functional, and whose real carriers often hop as small polarons."}}, "run_times": {"this_property": ["r²SCAN single point with band energies, 5 runs (24 atoms, 36 k-points): from 9 s (bands at 57 k-points) to 35 s (bands at 320 k-points) on 16 vCPUs (AMD EPYC), summing to 2.1 min.", "r²SCAN single point with band energies, 2 runs (24 atoms, 36 k-points): 14 s (bands at 1 k-point) and 18 s (bands at 5 k-points) on 4 vCPUs (AMD EPYC).", "BoltzTraP2, band interpolation and Boltzmann transport (24 atoms, 7 bands, 578 irreducible k-points): 34 s on 4 vCPUs (AMD EPYC).", "Together these used 37 vCPU-minutes."]}}